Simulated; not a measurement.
{"formula": "AuScS2", "space_group": "R3m", "property": "Pockels effect", "method": {"name": "r²SCAN perturbation theory for χ⁽²⁾, the Raman tensors, the Born charges and the vibrations at Γ, in a clamped cell at 0 K and at low optical frequency", "program": "The DFT code, with our own scripts for combining those by Veithen, Gonze and Ghosez's formula", "known_error": "In our tests of χ⁽²⁾, from which the electrons' part follows, on CdTe, ZnGeP₂, GaAs and ZnO, whose gaps in r²SCAN are under 1.5 eV, the largest entries were 1.2, 1.2, 1.35 and 3.2 times those measured with infrared light (ZnO's by Zu et al., arXiv:2304.14532), and a smaller entry was far rougher."}, "notes": ["The electrons' response keeps r²SCAN's own gap, which is about 0.9 eV on its k-mesh, though a mesh can miss the band edges. The electrons' part of r doesn't rest on the vibrations, and is given for its own best directions.", "The values leave out spin–orbit coupling."], "caution": "The crystal's structure or ground state is in some doubt; see the notes after the results.", "structure": {"cell": {"a": 3.737, "c": 20.407}, "sites": [["Au", "3a", 0, 0, 0], ["Sc", "3a", 0, 0, 0.1524], ["S", "3a", 0, 0, 0.4129], ["S", "3a", 0, 0, 0.886]], "relaxed_in": "r²SCAN", "starting_structure": "a guess, made by putting other elements into another crystal's structure, and relaxing or resizing it with learned potentials"}, "values": {"largest_r_pm_per_V": null, "largest_n3r_pm_per_V": null, "largest_n3r_over_the_permittivity_along_the_field_pm_per_V": null, "largest_electrons_part_pm_per_V": 1.42, "refractive_indices_for_light_polarised": {"across c": 3.017, "along c": 3.384}}, "ground_state": {"method": "r²SCAN", "program": "dft", "energy_above_hull_meV_per_atom": 162, "magnetic_order": "none"}, "notes_on_the_results": {"notes": ["No r is given. A vibration at Γ is imaginary, at 78i cm⁻¹, so in r²SCAN the crystal would distort, unless zero-point motion or heat holds it. The ions' response is given only at a minimum. That vibration's kinetic energy is 44% S, 35% Au and 20% Sc. Moving the atoms along the vibration at 78i cm⁻¹ would lower the space group to Cm, or further, depending on how its components are combined.", "The remaining notes are on the crystal's structure and ground state.", "Learned potentials relaxed some other structures of this formula and put them higher, and DFT didn't calculate them, so one may still be lower.", "At its size, the gap in r²SCAN is typically 20 to 40% too narrow, by our tests, and can be under half the real one."]}, "run_times": {"this_property": ["r²SCAN DFPT Raman tensors and χ⁽²⁾ with their ground state (4 atoms, 6×6×6 k-mesh, 11×11×11 k-mesh for the density and further k-points of its own for the field's response): 79 s on 16 vCPUs (Intel Xeon).", "r²SCAN DFPT Γ-point phonons, permittivity and Born charges with their ground state (4 atoms, 196 k-points, further k-points of its own for the field's response): 56 s on 4 vCPUs (Intel Xeon).", "Together these used 25 vCPU-minutes."]}}